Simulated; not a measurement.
{"formula": "Pd6SiSb2", "space_group": "P-62m", "property": "relaxed structure and formation energy", "method": {"name": "r²SCAN", "program": "dft", "known_error": "On compounds other than oxides and halides in our tests, it missed measured formation enthalpies by 0.06 eV per atom and volumes by 1.6% on average. Its competing phases and elements may have used any of our builds. Put on one zero, their energies agreed within 0.13 meV per atom in nine of ten, but about one magnetic run in fifty ended in another state."}, "notes": ["A learned potential took the relaxation's first steps, and DFT finished it. No distortion of lower symmetry was looked for, except any that an order of spins or orbitals brings, so the crystal may be unstable against one.", "The values with spin–orbit coupling rest on a further run, with no atom moved. All the others leave it out.", "The hull is built from a list of measured and predicted phases of these elements, in the same method. Most of those were relaxed by a learned potential and then loosely by DFT, which in a few left the potential's cell as it was.", "In our tests the cohesive energies of 22 transition metals missed by 0.4 eV per atom on average, and a compound carries its elements' errors in proportion.", "The states at the Fermi level are averaged over about 0.1 eV.", "A label such as Pd1 counts that element's sites, in the structure's order.", "The formation energy is relative to fcc Pd (ferromagnetic in r²SCAN, unlike the real metal; the moments lower that metal by about 10 meV per Pd atom), diamond Si and rhombohedral Sb.", "Our list of phases has no other structure of this formula, so none was compared."], "structure": {"cell": {"a": 6.944, "c": 3.549}, "sites": [["Pd", "3f", 0.3748, 0, 0], ["Pd", "3g", 0.7552, 0, 0.5], ["Si", "1a", 0, 0, 0], ["Sb", "2d", "1/3", "2/3", 0.5]], "relaxed_in": "r²SCAN", "before_relaxation": {"source": "a calculated one from the Open Quantum Materials Database", "space_group": "P-62m", "cell": {"a": 7.005, "c": 3.533}, "sites": [["Pd", "3f", 0.3772, 0, 0], ["Pd", "3g", 0.7534, 0, 0.5], ["Si", "1a", 0, 0, 0], ["Sb", "2d", "1/3", "2/3", 0.5]]}}, "values": {"formation_energy_eV_per_atom": -0.529, "energy_above_hull_meV_per_atom": 0, "cohesive_energy_eV_per_atom": 4.35, "band_gap_eV": 0.0, "states_at_fermi_level_per_eV_per_atom": 0.44, "unenhanced_sommerfeld_coefficient_mJ_per_K2_per_mol_of_atoms": 1.05, "density_g_per_cm3": 10.2, "volume_Å3_per_atom": 16.46, "magnetic_order": "none", "formation_energy_with_spin_orbit_eV_per_atom": -0.522, "band_gap_with_spin_orbit_eV": 0.0, "states_at_fermi_level_with_spin_orbit_per_eV_per_atom": 0.45, "dimensions_of_bonding": 3, "is_polar": false, "nearest_neighbours_Å": {"Pd–Si": 2.46, "Pd–Sb": 2.68}, "neighbours": {"Pd1": "1 Si at 2.60 Å, 4 Sb at 2.81 Å and 6 Pd (4 at 2.90 and 2 at 3.18 Å)", "Pd2": "2 Si at 2.46 Å, 2 Sb at 2.68 Å and 8 Pd (4 at 2.90, 2 at 2.94 and 2 at 3.18 Å)", "Si": "9 Pd (6 at 2.46 and 3 at 2.60 Å) [tricapped trigonal prism]", "Sb": "9 Pd (3 at 2.68 and 6 at 2.81 Å)"}, "shortest_distances_of_other_pairs_Å": {"Si–Si": 3.55, "Sb–Sb": 3.55}, "lowest_mixture_of_other_formulas": [{"formula": "Pd2Sb", "space_group": "Cmc2_1", "share_of_atoms": 0.667, "formation_energy_eV_per_atom": -0.446, "structure_is_from": "the Materials Project"}, {"formula": "Pd2Si", "space_group": "P-62m", "share_of_atoms": 0.333, "formation_energy_eV_per_atom": -0.683, "structure_is_from": "the Materials Project"}], "energy_above_that_mixture_meV_per_atom": -4}, "notes_on_the_results": {"notes": ["The relaxed crystal is itself among the listed phases, one from OQMD.", "No lower state came from starting with parallel spins."]}, "run_times": {"relaxation_and_ground_state": ["The learned potential PET-MAD, first guess at the structure, which DFT may not use (9 atoms): 10 s on 4 vCPUs (AMD EPYC).", "r²SCAN single point, 5 runs (9 atoms): from 9 s (250 k-points, light settings) to 18 s (686 k-points) on 4 vCPUs (AMD EPYC), summing to 73 s.", "r²SCAN relaxation (9 atoms, 360 k-points, 7 steps): 31 s on 4 vCPUs (AMD EPYC).", "r²SCAN relaxation (9 atoms, 686 k-points, 5 steps): 12 s on 16 vCPUs (AMD EPYC).", "r²SCAN single point with band energies (9 atoms, 396 k-points, bands at 158 k-points): 14 s on 16 vCPUs (AMD EPYC).", "r²SCAN single point with density of states (9 atoms, 200 k-points, 1,600-point k-mesh for the density of states): 22 s on 4 vCPUs (AMD EPYC).", "r²SCAN+SOC single point with density of states (9 atoms, 200 k-points, 1,600-point k-mesh for the density of states): 28 s on 16 vCPUs (AMD EPYC).", "Together these used 23 vCPU-minutes."]}}